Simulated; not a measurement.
{"formula": "Pb(AsF6)F", "space_group": "P-1", "property": "surface energy and band edges", "of": {"face": "(1 0 1)", "termination": "F, with half a plane of F at 0.76 Å, half a plane of F at 1.43 Å, AsF at 1.53 Å, F at 1.63 Å and F at 2.33 Å beneath it as cut"}, "method": {"name": "r²SCAN+rVV10 on a slab, with HSE06 for the band edges that are marked so", "program": "dft", "known_error": "In our tests on ten faces, ionisation energies were on average 0.4 eV off in HSE06 and 0.8 in r²SCAN, and up to 1.1 and 1.7 too low (MgO), and seven faces' affinities 0.3 and 0.4 eV off on average, and up to 0.9 and 1.2; the surface energy is untested."}, "notes": ["Layers, chains or molecules can stay where the learned potential left them, with forces under the limit, so the outer atoms' moves are unsure.", "The cut isn't flat, but goes round some atoms.", "The cut breaks 6.0 Pb–F (2.48 to 2.62 Å) bonds per nm², for the two new faces together.", "The slab is bare and stoichiometric. A learned potential (PET-OMat) chose its cut and starting positions, from which r²SCAN+rVV10 relaxed it, with its middle held. A reconstruction may have been missed.", "The remaining notes are on the crystal's structure and ground state.", "Without spin–orbit coupling, the gap in r²SCAN+rVV10 of a halide of Tl or Pb is typically about 10% too narrow.", "With spin–orbit coupling a gap in r²SCAN+rVV10 is usually too narrow, so it needn't be nearer the real one than the gap without."], "caution": "Some of these results are doubtful; see the notes after them.", "values": {"surface_energy_J_per_m2": 0.36, "ionisation_energy_eV": 9.74, "electron_affinity_eV": 4.73, "ionisation_energy_hse06_eV": 10.39, "electron_affinity_hse06_eV": 4.36, "gap_at_face_eV": 5.01, "tensile_surface_stress_averaged_over_directions_N_per_m": 0.4, "outer_atoms_move_out_from_slab_middle_A": {"F": 0.09}}, "structure": {"cell": {"a": 4.608, "b": 7.194, "c": 7.355, "alpha": 106.36, "beta": 101.82, "gamma": 90.48}, "sites": [["Pb", "2i", 0.1753, 0.3466, 0.2914], ["As", "2i", 0.3508, 0.1868, 0.7858], ["F", "2i", 0.0702, 0.063, 0.8395], ["F", "2i", 0.1261, 0.185, 0.563], ["F", "2i", 0.2106, 0.4062, 0.8941], ["F", "2i", 0.2807, 0.5753, 0.5892], ["F", "2i", 0.3684, 0.6877, 0.2668], ["F", "2i", 0.4266, 0.8002, 0.9886], ["F", "2i", 0.4831, 0.9678, 0.6798]], "relaxed_in": "r²SCAN+rVV10", "starting_structure": "a measured one from the Crystallography Open Database", "slab": {"atoms": 90, "thickness_A": 17.2, "surface_cell": {"a": 7.19, "b": 9.45, "gamma": 102.4}}}, "ground_state": {"method": "r²SCAN+rVV10", "program": "dft", "energy_above_hull_meV_per_atom": 0, "magnetic_order": "none"}, "notes_on_the_results": {"notes": ["Relaxed in a learned potential, the crystal itself gains a little by distorting, which may have lowered this surface energy by up to 0.02 J/m².", "The values leave out spin–orbit coupling, which takes the crystal's gap from 5.01 to 4.88 eV, and can move both band edges.", "Another cut of this face gives 0.37 J/m²."]}, "run_times": {"this_property": ["The learned potential PET-OMat, first guess at the structure, which DFT may not use (18 atoms): 18 s on 4 vCPUs (Intel Xeon).", "The learned potential PET-OMat, screening and relaxations of candidate slabs, 4 runs (at most 128 atoms): from 2.8 min (1 face) to 15 min (16 faces) on 16 vCPUs, summing to 30 min.", "r²SCAN+rVV10 relaxation in a fixed cell, 8 runs (cell with vacuum): from 37 s (54 atoms, 6 k-points, 9 steps) to 1.8 min (162 atoms, 6 k-points, 6 steps) on 16 vCPUs (AMD EPYC), summing to 8.4 min.", "r²SCAN+rVV10 single point, 15 runs: from 7 s (18 atoms, 60 k-points) to 91 s (162 atoms, 6 k-points, cell with vacuum) on 16 vCPUs (AMD EPYC), summing to 6.6 min.", "r²SCAN+rVV10 single point with band energies, 4 runs (cell with vacuum): from 63 s (90 atoms, 9 k-points, bands at 17 k-points) to 4.5 min (90 atoms, 10 k-points, bands at 22 k-points) on 16 vCPUs (AMD EPYC), summing to 11 min.", "r²SCAN+rVV10 single point with band energies, 2 runs (18 atoms, bands at 1 k-point): 13 s (24 k-points) and 16 s (40 k-points) on 4 vCPUs (AMD EPYC).", "HSE06 single point with band energies (18 atoms, 24 k-points, bands at 3 k-points): 15 s on 16 vCPUs (AMD EPYC).", "HSE06 single point, 4 runs (cell with vacuum): from 63 s (54 atoms, 4 k-points) to 2.4 min (108 atoms, 2 k-points) on 16 vCPUs (AMD EPYC), summing to 6.5 min.", "Together these used 17 vCPU-hours.", "These runs were for 4 cuts of its faces together."]}}